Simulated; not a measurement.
{"formula": "Sc2RuSn", "space_group": "P4/mmm", "property": "orbital make-up of the electronic states", "method": {"name": "r²SCAN, with Löwdin's projections of the states", "program": "our DFT code", "known_error": "In our tests on 61 crystals, our DFT code and VASP agreed within 0.05 eV on a centre and 1 point on a share nine times in ten, but another choice of orbitals often changes a share by 10 to 60% of itself, and typically moves a centre by 0.1 eV, or by 0.3 for an early metal's d and 0.7 for a metal's p."}, "notes": ["Our DFT code projects the states on free atoms' orbitals, made orthogonal by Löwdin's method, and our own script averages over energy, so counts and shares are approximate.", "A shell's centre is the mean energy of the middle 80% of its filled states, over all its element's atoms, and its marks are the means around their 10% and 90% points. Its count includes its share of the bonds, so a formally empty shell has one too.", "Energies are from the Fermi level, and states are counted down to −12 eV, or −17 for Sc 3d, Sn 5s and Sn 5p. A shell may have gaps between its marks, so its centre is a mean and needn't be a level. Weight in a distant band can pull a mark far out, and the centre too.", "Densities of states are of both spins, and are converged to about 5%, except beside narrow peaks and in dips. Those at the Fermi level are averaged over about 0.1 eV, so beside a steep edge they take in its tail.", "The rest of the states lies in shells that aren't named, such as most elements' outer s, or in no orbital, as between the atoms. Most metals' empty p shells aren't projected on, so their neighbours' counts and shares take in part of that weight.", "The d shell of Sc is wide enough to take in part of the neighbours' states, so its weight in the filled states and at the Fermi level can be too high.", "These states are calculated without spin–orbit coupling, which would split Sn 5p."], "values": {"filled_shells": {"Sc 3d": {"electrons_per_atom": 1.8, "centre_eV": -2.11, "lower_mark_eV": -4.1, "upper_mark_eV": -0.6}, "Ru 4d": {"electrons_per_atom": 7.5, "centre_eV": -2.18, "lower_mark_eV": -3.3, "upper_mark_eV": -1.1}, "Sn 5s": {"electrons_per_atom": 1.5, "centre_eV": -7.74, "lower_mark_eV": -9.9, "upper_mark_eV": -3.2}, "Sn 5p": {"electrons_per_atom": 3.0, "centre_eV": -3.03, "lower_mark_eV": -6.5, "upper_mark_eV": -0.8}}, "states_at_the_fermi_level_per_eV_per_atom": 0.28, "mean_states_per_eV_per_atom_in_ranges_from_the_fermi_level": {"−1.5 to 0 eV": 0.65, "−0.3 to 0 eV": 0.33, "0 to 0.3 eV": 0.34, "0 to 1.5 eV": 0.8}, "shares_at_the_fermi_level_percent": {"Sc 3d": 37, "Sn 5p": 26, "Ru 4d": 21, "Sn 5s": 7, "the rest": 9}, "states_at_the_fermi_level_per_eV_per_atom_of_its_element": {"Sc 3d": 0.21, "Ru 4d": 0.24, "Sn 5s": 0.081, "Sn 5p": 0.29}}, "structure": {"cell": {"a": 3.227, "c": 7.58}, "sites": [["Sc", "2g", 0, 0, 0.2034], ["Ru", "1c", 0.5, 0.5, 0], ["Sn", "1d", 0.5, 0.5, 0.5]], "relaxed_in": "r²SCAN", "starting_structure": "a calculated one from the Alexandria database"}, "ground_state": {"method": "r²SCAN", "program": "our DFT code", "energy_above_hull_meV_per_atom": 34, "magnetic_order": "none"}, "notes_on_the_results": {"notes": ["Within 1.5 eV of the Fermi level the density of states, per eV and atom and averaged over about 0.1 eV, is highest (1.87) at +1.35 eV. Within 1.5 eV of the Fermi level it is lowest (0.26) at −0.05 eV."]}, "run_times": {"this_property": ["Our DFT code, r²SCAN single point with density of states (4 atoms, 605 k-points, 3,600-point k-mesh for the density of states): 18 s on 4 vCPUs (AMD EPYC)."]}}